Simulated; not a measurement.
{"formula": "Ba2BiFeS5", "space_group": "Pnma", "property": "sound speeds, the Debye temperature, and rough estimates of the thermal conductivity", "method": {"name": "Christoffel's equation for sound, starting from the crystal as relaxed in r²SCAN", "program": "VASP 6.6.1", "run_in": "r²SCAN", "by_quantity": ["Debye temperature, longitudinal speed of sound, transverse speed of sound: r²SCAN, from the elastic constants"], "in_general": "The elastic constants, from strained cells in the ground state's own method, give the speeds and the Debye temperature. Cahill's model gives the conductivity of a glass, and Slack's formula a rough one for the crystal, with no scattering calculated and the anharmonicity guessed from Poisson's ratio. In our test on 51 measured crystals, with r²SCAN's elastic constants, Slack's was typically off by a factor of 2.6, either way. The ground state's own program gives the stresses. Our own scripts fit the elastic constants to them, and apply the published formulas."}, "structure": {"cell": {"a": 12.204, "b": 8.914, "c": 8.983}, "sites": [["Ba", "8d", 0.1769, 0.0086, 0.1159], ["Bi", "4c", 0.484, 0.25, 0.9678], ["Fe", "4c", 0.4043, 0.25, 0.3249], ["S", "4c", 0.0038, 0.25, 0.9708], ["S", "4c", 0.2258, 0.25, 0.381], ["S", "4c", 0.2873, 0.25, 0.8722], ["S", "8d", 0.0556, 0.5469, 0.6805]], "relaxed_in": "r²SCAN", "starting_structure": "a measured one from the Crystallography Open Database"}, "values": {"longitudinal_sound_speed_of_a_polycrystal_in_km/s": 3.49, "shear_sound_speed_of_a_polycrystal_in_km/s": 2.02, "Debye_mean_of_the_sound_speeds_in_km/s": 2.22, "highest_sound_speed_in_any_direction_in_km/s": 3.91, "lowest_sound_speed_in_any_direction_in_km/s": 1.53, "acoustic_impedance_of_a_polycrystal_in_MRayl": 16.6, "Debye_temperature_from_the_elastic_constants_in_K": 220, "least_lattice_thermal_conductivity_at_300_K_by_Cahill's_model_in_W/(m_K)": 0.45, "lattice_thermal_conductivity_at_300_K_by_Slack's_formula_in_W/(m_K)": 1.1}, "notes_on_the_results": {"notes": ["Sound, from the elastic constants by VASP's r²SCAN: in a polycrystal 3.49 km/s lengthwise and 2.02 in shear, from a bulk modulus of 31.9 GPa, a shear modulus of 19.4 GPa and a density of 4.76 g/cm³. Its acoustic impedance is 16.6 MRayl.", "The three waves' speeds in km/s are 3.82, 1.94 and 1.91 along a; 3.67, 2.52 and 1.94 along b; 2.94, 2.52 and 1.91 along c. Over all directions they range from 1.53 to 3.91.", "Debye temperature: 220 K, from a mean speed of 2.22 km/s, which is over the single crystal's directions and weights the slowest waves most.", "Cahill's model gives 0.45 W/(m K) at 300 K for the conductivity that its lattice would have as a glass, which is roughly the least that it could have.", "Slack's formula gives 1.1 W/(m K) at 300 K, for 36 atoms in the primitive cell and a Grüneisen parameter of 1.49, which is only guessed from Poisson's ratio, 0.25. No scattering of phonons was calculated."]}, "run_times": {"this_calculation": ["The learned potential PET-OMat, finite-difference Hessian to precondition DFT's relaxation, 9 runs (72 atoms): 19 to 28 s each on 4 vCPUs (AMD EPYC), summing to 3.5 min.", "VASP, r²SCAN relaxation in a fixed cell for the elastic constants, 9 runs (72 atoms, 12 k-points, spin-polarised): from 5.1 h (5 steps) to 9.3 h (7 steps) on 32 vCPUs, summing to 64 h.", "Together these used 2038 vCPU-hours."]}}